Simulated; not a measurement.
{"formula": "Cs2RbK2CuSb2", "space_group": "R-3m", "property": "spin–orbit splittings at the band edges", "method": {"name": "r²SCAN with spin–orbit coupling", "program": "dft", "known_error": "In our tests on 11 semiconductors with no atom heavier than tellurium, r²SCAN's split-off energies were typically 5% under the measured ones (in Carrier and Wei, arXiv:cond-mat/0403409), while its gaps are usually too narrow, and its spin splittings have had only one test against measurement (Sakano et al., arXiv:1205.3005)."}, "notes": ["The bands, and so the gap, were made self-consistent with spin–orbit coupling, with no atom moved.", "The crystal has an inversion, which with time reversal keeps every level twofold, so no band's spins are split.", "Coordinates of k are in the reciprocal axes of the conventional cell.", "The remaining notes are on the crystal's structure and ground state.", "The gap in r²SCAN+rVV10 is typically 20 to 30% too narrow, by our tests.", "With spin–orbit coupling a gap in r²SCAN+rVV10 is usually too narrow, so it needn't be nearer the real one than the gap without."], "structure": {"cell": {"a": 6.138, "c": 28.105}, "sites": [["Cs", "6c", 0, 0, 0.142], ["Rb", "3a", 0, 0, 0], ["K", "6c", 0, 0, 0.2856], ["Cu", "3b", 0, 0, 0.5], ["Sb", "6c", 0, 0, 0.4112]], "relaxed_in": "r²SCAN+rVV10", "starting_structure": "a calculated one from the Open Quantum Materials Database"}, "values": {"r²SCAN_gap_without_the_coupling_eV": 1.59, "r²SCAN_gap_with_the_coupling_eV": 1.47, "valence_top_at": "zone-boundary point k = (0, 0, 1.5)", "conduction_bottom_at": "Γ", "valence_spin_splitting_meV": 0, "valence_spin_splitting_coefficient_α_eV_Å": 0, "conduction_spin_splitting_meV": 0, "conduction_spin_splitting_coefficient_α_eV_Å": 0}, "ground_state": {"method": "r²SCAN+rVV10", "program": "dft", "energy_above_hull_meV_per_atom": 7, "magnetic_order": "none"}, "notes_on_the_results": {"notes": ["Without the coupling, neither edge is a threefold level that lies clear of the other bands, so no split-off energy is given."]}, "run_times": {"this_property": ["r²SCAN single point, 2 runs (8 atoms): 8 s (32 k-points) and 12 s (196 k-points) on 4 vCPUs (Intel Xeon).", "r²SCAN single point with band energies, 2 runs (8 atoms, 32 k-points): 10 s (bands at 6 k-points) and 21 s (bands at 39 k-points) on 4 vCPUs (Intel Xeon).", "r²SCAN+SOC single point with band energies (8 atoms, 32 k-points, with a search for the band edges over many further k-points): 12 s on 16 vCPUs (Intel Xeon).", "Together these used 6.6 vCPU-minutes."]}}